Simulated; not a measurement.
{"formula": "Ba2Sr6Ag", "space_group": "Fm-3m", "property": "electric field gradients and quadrupole couplings", "method": {"name": "r²SCAN", "program": "dft", "known_error": "These runs use the DFT code's usual PAW data, as the ground state did."}, "notes": ["The gradients are for atoms at rest. Vzz is the tensor's principal value of largest size. A coupling is the size of eQVzz/h, for the isotope's tabulated quadrupole moment Q (Stone, IAEA, INDC(NDS)-0833, 2021).", "The gradients are those of the magnetic state, whose order, uneven filling of the orbitals or slight distortion can give a site a gradient or an asymmetry that the structure's symmetry forbids. Where it makes a site's atoms differ, the largest is given. An NQR line leaves out the hyperfine field of that order, which would split it.", "The remaining notes are on the crystal's structure and ground state.", "r²SCAN can give a metal moments that are too large, or that the real one lacks, and can choose the wrong order."], "values": {"sites": {"Ba": {"Vzz_1e21_V_per_m2": 0.0}, "Sr": {"Vzz_1e21_V_per_m2": -3.76, "asymmetry": 0.28, "Vzz_axis": "along ⟨100⟩ (towards a neighbouring Ag)", "isotope": "87Sr", "quadrupole_coupling_size_MHz": 27.7, "highest_NQR_line_MHz": 4.59}, "Ag": {"Vzz_1e21_V_per_m2": 0.0}}}, "structure": {"cell": {"a": 12.576}, "sites": [["Ba", "8c", 0.25, 0.25, 0.25], ["Sr", "24e", 0.2527, 0, 0], ["Ag", "4a", 0, 0, 0]], "relaxed_in": "r²SCAN", "starting_structure": "a calculated one from the Alexandria database"}, "ground_state": {"method": "r²SCAN", "program": "dft", "energy_above_hull_meV_per_atom": null, "magnetic_order": "ferromagnetic"}, "notes_on_the_results": {"notes": ["The remaining notes are on the crystal's structure and ground state.", "We don't give the energy above the hull, which is in doubt."]}, "run_times": {"this_property": ["r²SCAN single point with electric field gradients (9 atoms, 9×9×9 k-mesh, spin-polarised): 7.7 min on 4 vCPUs (Intel Xeon).", "r²SCAN single point with electric field gradients on a coarser k-mesh as a check (9 atoms, 7×7×7 k-mesh, spin-polarised): 2.8 min on 4 vCPUs (Intel Xeon).", "Together these used 42 vCPU-minutes."]}}